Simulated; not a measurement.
{"material": "amorphous As₈Se₉₂", "family": "selector and phase-change alloys", "design": {"base": "Se", "second": "As", "second_percent": 8, "third": null, "third_percent": 0, "fourth": null, "fourth_percent": 0}, "nominal_atomic_percent": {"As": 8.0, "Se": 92.0}, "method": "One cell of this glass, which learned potentials quenched from the melt and DFT then relaxed. One cell's values scatter about the glass's. The melts were cooled under a load, which was chosen to bring six trial glasses near their measured densities. So fast a quench leaves more disorder than a real glass has, and the composition may really crystallise or unmix. VASP then calculated the cells in r²SCAN+rVV10 at one k-point, without spin. A cell counts as relaxed if no force is over 0.15 eV/Å. A learned potential proposes how the ions follow a strain or a field, and directions in which it slides are pinned. That can leave one cell's modulus a fifth too high. The moduli are Voigt's averages, an upper bound. Neighbours are counted within 0.4 Å of the sum of their covalent radii but not across four-membered rings, and their means are over the atoms. The mean bond length averages each kind of bond's median. The formation energy is from the elements' crystals and molecules, whose runs had their own cutoff and k-meshes, with no correction. The electrons' responses are plain r²SCAN's. The spectrum is of independent electrons on a finer mesh, with the empty bands raised by HSE06's shift. Tauc's line is fitted where α is 100,000 to 400,000 per cm. The index is at 1550 nm, from that spectrum alone. The index leaves out the defects' absorption, below the Tauc gap or under 0.25 eV in r²SCAN. A nearly gapless cell's index can be a fifth from the others'.", "check_against_measurements": {"summary": "Against measurements on chalcogenide films and glasses, this method's mean error, and its root-mean-square error in a change, were: density 3% low and 4% (32 cases, and 1 with no value); Young's modulus 14% low and 20% (32 cases); index 7% high and 11% (18 cases); dielectric constant κ 4% high and 24% (8 cases, and 2 with no value); Tauc gap 22% low and 29% (27 cases). Over amorphous materials of all sorts, they were 1% high and 2% for 50 bond lengths, and 1% high and 13% for 53 coordination numbers. Between like materials the Tauc gap did no better than predicting no change. There were too few cases to judge dielectric constant κ. No formation energy or thermal conductivity was compared.", "properties": {"density": {"bar": "met", "least_change_taken_as_resolved": "10%"}, "Young's modulus": {"bar": "missed, with an error in a change of 20%, against a bar of 13% and 44% for predicting no change", "least_change_taken_as_resolved": "22%"}, "refractive index": {"bar": "missed, with an error in a change of 11%, against a bar of 3.5% and 22% for predicting no change", "least_change_taken_as_resolved": "13%"}, "mean bond length": {"bar": "missed, with an error in a change of 2.7% among films, against a bar of 2% and 22% for predicting no change", "least_change_taken_as_resolved": "4%"}, "mean coordination number": {"bar": "missed, with an error in a change of 13% (15% among films), against a bar of 10% and 69% for predicting no change", "least_change_taken_as_resolved": "17%"}}, "failed": {"Tauc gap, between like materials": "an error in a change of 29%, against a bar of 9% and 24% for predicting no change"}}, "atoms_in_the_cell": {"As": 8, "Se": 92}, "density_g_per_cm3": 4.243, "youngs_modulus_gpa": 11.69, "mean_coordination": 2.08, "mean_bond_length_angstrom": 2.372, "formation_energy_ev_per_atom": 0.068, "static_dielectric_constant": 9.271, "refractive_index": 2.693, "tauc_gap_ev": 1.486, "bulk_modulus_gpa": 11.313, "shear_modulus_gpa": 4.402, "electronic_dielectric_constant": 7.195, "hse06_gap_between_levels_at_gamma_ev": 1.386, "failures": [], "structure_from_the_learned_potential": {"cubic_cell_side_angstrom": 14.543, "positions_angstrom": {"As": [[2.655, 3.598, 9.428], [7.5, 10.948, 5.323], [0.061, 8.659, 2.028], [8.657, 4.738, 9.082], [14.482, 2.647, 12.343], [0.405, 4.965, 14.401], [4.36, 6.942, 13.176], [10.997, 7.832, 6.574]], "Se": [[9.535, 12.249, 0.55], [5.79, 11.752, 6.921], [8.192, 13.674, 13.774], [2.654, 5.525, 6.261], [7.787, 1.136, 0.401], [6.156, 7.663, 11.693], [0.027, 4.858, 3.23], [11.704, 5.693, 7.494], [13.709, 1.159, 3.348], [14.047, 10.539, 8.058], [6.31, 5.223, 1.191], [14.301, 1.178, 8.3], [11.039, 7.107, 10.741], [2.885, 4.024, 11.816], [14.082, 11.871, 0.851], [10.308, 14.476, 2.994], [5.365, 8.585, 2.504], [12.056, 0.906, 1.713], [2.597, 12.3, 9.492], [5.109, 8.161, 6.305], [5.762, 7.912, 8.527], [10.429, 3.951, 0.028], [7.719, 12.801, 3.941], [11.899, 9.075, 11.62], [0.246, 3.378, 9.212], [3.874, 13.851, 12.244], [5.301, 13.887, 2.241], [3.373, 9.068, 13.639], [7.969, 8.78, 8.455], [1.039, 9.241, 6.919], [6.78, 11.621, 9.884], [4.103, 10.29, 6.225], [2.034, 7.225, 1.902], [7.389, 5.701, 12.098], [2.697, 0.244, 4.662], [9.556, 5.775, 1.229], [11.014, 12.428, 5.757], [2.963, 3.263, 6.275], [2.664, 2.471, 4.01], [4.96, 14.153, 4.618], [13.222, 3.247, 4.281], [11.455, 10.816, 10.083], [5.251, 10.472, 13.147], [14.526, 10.635, 13.244], [12.874, 6.516, 9.329], [7.893, 8.926, 14.503], [3.24, 1.267, 9.503], [8.042, 10.755, 1.593], [6.719, 4.567, 6.086], [10.177, 12.217, 11.459], [3.267, 8.44, 3.502], [8.235, 11.026, 11.77], [4.327, 2.393, 14.516], [0.047, 13.196, 11.449], [4.453, 12.423, 14.081], [7.815, 13.491, 9.026], [2.658, 9.982, 10.053], [9.845, 8.769, 3.425], [14.457, 7.688, 5.525], [0.585, 9.346, 10.813], [13.228, 5.642, 1.454], [2.499, 6.37, 11.739], [10.514, 1.371, 8.85], [6.319, 6.494, 3.121], [4.012, 4.394, 1.089], [8.685, 2.797, 13.506], [8.267, 3.208, 7.292], [2.108, 12.731, 7.235], [13.976, 8.513, 14.234], [13.593, 4.888, 12.419], [0.277, 5.726, 6.758], [12.991, 13.986, 12.972], [9.874, 1.647, 4.509], [10.347, 3.309, 10.141], [6.924, 0.849, 10.117], [12.285, 1.731, 7.301], [12.499, 10.947, 4.679], [5.384, 1.64, 8.529], [6.678, 4.22, 10.429], [1.205, 10.793, 2.051], [11.012, 6.942, 4.342], [8.636, 7.37, 6.661], [3.55, 0.597, 1.295], [1.709, 14.414, 12.765], [0.368, 2.59, 0.207], [11.536, 10.246, 2.667], [9.424, 11.161, 6.913], [14.306, 12.695, 6.974], [8.487, 3.15, 3.332], [6.424, 2.961, 4.441], [9.851, 7.699, 14.351], [12.267, 1.564, 12.274]]}}, "structure_relaxed_by_dft": {"cubic_cell_side_angstrom": 14.546, "positions_angstrom": {"As": [[2.704, 3.242, 9.338], [7.632, 11.002, 5.302], [0.062, 8.936, 2.206], [8.493, 4.785, 9.195], [14.236, 2.409, 12.784], [0.161, 5.204, 14.386], [4.007, 6.828, 12.794], [11.205, 7.994, 6.697]], "Se": [[9.58, 12.339, 0.488], [5.885, 11.662, 6.904], [8.169, 13.682, 13.649], [3.149, 5.203, 6.183], [7.559, 1.15, 0.147], [6.008, 7.587, 11.667], [14.322, 5.047, 3.261], [11.873, 5.753, 7.371], [13.466, 1.334, 3.462], [14.285, 9.526, 8.536], [6.02, 5.153, 1.124], [14.144, 1.212, 7.854], [11.495, 6.938, 10.814], [2.696, 3.86, 11.682], [0.023, 12.376, 1.009], [10.118, 0.103, 2.894], [5.331, 8.543, 2.332], [11.99, 0.971, 1.686], [2.988, 12.433, 9.305], [5.151, 8.122, 6.115], [5.859, 7.857, 8.317], [10.283, 3.961, 0.392], [7.734, 12.898, 3.989], [12.322, 9.026, 11.375], [0.355, 2.67, 9.571], [4.011, 13.746, 12.259], [5.238, 13.819, 2.263], [2.759, 8.949, 13.118], [8.037, 8.78, 8.331], [1.343, 9.088, 6.866], [6.818, 11.598, 9.979], [4.28, 10.346, 5.872], [1.931, 7.394, 1.796], [7.063, 5.533, 12.228], [2.511, 0.021, 4.589], [9.26, 5.83, 1.323], [10.903, 12.862, 5.989], [3.072, 2.905, 6.245], [2.434, 2.288, 4.018], [4.795, 14.067, 4.616], [12.828, 3.468, 4.182], [11.292, 10.529, 9.842], [4.748, 10.282, 13.242], [0.111, 11.034, 13.634], [13.145, 6.157, 9.279], [7.837, 8.985, 0.055], [3.577, 0.996, 9.387], [8.147, 10.876, 1.617], [6.689, 4.722, 6.158], [10.228, 11.935, 11.383], [3.26, 8.516, 3.41], [8.225, 10.904, 11.866], [4.239, 2.276, 14.516], [0.27, 13.641, 11.261], [4.068, 12.308, 14.147], [7.937, 13.414, 9.1], [3.363, 10.099, 9.55], [10.275, 9.125, 3.34], [0.318, 7.459, 5.526], [1.553, 9.347, 10.798], [13.04, 5.943, 1.497], [2.355, 6.173, 11.159], [10.54, 1.563, 8.843], [6.109, 6.432, 3.066], [3.753, 4.299, 1.009], [8.732, 2.827, 13.522], [8.34, 3.376, 7.275], [1.558, 12.526, 7.433], [13.595, 9.124, 0.014], [13.356, 4.61, 12.455], [0.81, 5.502, 6.688], [13.05, 13.678, 12.792], [9.636, 1.83, 4.375], [10.276, 3.444, 10.212], [7.13, 0.851, 10.116], [12.144, 2.214, 7.218], [12.583, 11.505, 5.067], [5.668, 1.553, 8.412], [6.489, 4.1, 10.46], [1.437, 10.976, 2.265], [11.496, 7.407, 4.362], [8.874, 7.472, 6.516], [3.456, 0.45, 1.274], [1.954, 0.314, 12.468], [0.349, 2.933, 0.561], [11.872, 10.834, 2.93], [9.469, 11.323, 6.99], [14.016, 11.925, 8.296], [8.061, 3.184, 3.205], [6.179, 3.059, 4.602], [9.698, 7.633, 14.298], [12.09, 1.305, 12.634]]}}, "run_times": ["melt and quench on a learned NEP in LAMMPS, and an anneal on PET-MAD-S 1.6, 6 runs (100 atoms): 980 to 1,199 s each on 4 vCPUs (AMD EPYC, Intel Xeon).", "r²SCAN+rVV10 relaxation in VASP, 6 runs (100 atoms): 389 to 2,600 s each on 16 vCPUs (AMD EPYC, Intel Xeon).", "r²SCAN response to a field in VASP, 4 runs (100 atoms): 1,420 to 2,636 s each on 16 vCPUs (AMD EPYC, Intel Xeon).", "r²SCAN+rVV10 force constants in VASP, 4 runs (100 atoms): 351 to 512 s each on 16 vCPUs (AMD EPYC).", "r²SCAN+rVV10 elastic constants in VASP, 6 runs (100 atoms): 729 to 1,267 s each on 16 vCPUs (AMD EPYC).", "HSE06 levels in VASP, 4 runs (100 atoms): 146 to 219 s each on 16 vCPUs (AMD EPYC).", "r²SCAN optical spectrum in VASP, 4 runs (100 atoms): 452 to 950 s each on 16 vCPUs (AMD EPYC, Intel Xeon)."]}